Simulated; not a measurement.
{"formula": "Y3Co7Zn2", "space_group": "R-3m", "property": "Bader charges", "method": {"name": "r²SCAN, with Bader's analysis of the density", "program": "our DFT code", "known_error": "In our tests on over 100 crystals, our DFT code's and VASP's mean charges of an element differed by 0.01 e in the median, and by about 0.3 e at most, in perchlorates, where our DFT code's match a calculation with all the electrons."}, "notes": ["Sites are numbered by element in the order of the structure's list, and are given only where an element's atoms differ by 0.05 e or more.", "A Bader charge is not an oxidation state: in a salt it's usually smaller, and in an alloy it also counts how the atoms share the space.", "Our own script averages the atoms' charges, and gives any maximum of the density on a bond between two like atoms of a non-metal or metalloid to those atoms.", "Electrons between the atoms, as in an electride, count as an atom's unless the density has a maximum there.", "The remaining notes are on the crystal's structure and ground state.", "r²SCAN puts the magnetic metals Cr, Fe and Co too low in energy beside many of their compounds, so one that has been made can seem unstable, most of all where that element is among its competing phases.", "r²SCAN can give a metal moments that are too large, or that the real one lacks, and can choose the wrong order."], "structure": {"cell": {"a": 5.015, "c": 25.058}, "sites": [["Y", "3a", 0, 0, 0], ["Y", "6c", 0, 0, 0.14], ["Co", "3b", 0, 0, 0.5], ["Co", "18h", 0.168, 0.832, 0.2508], ["Zn", "6c", 0, 0, 0.3326]], "relaxed_in": "r²SCAN", "starting_structure": "a calculated one from the Alexandria database"}, "values": {"mean_charges_e": {"Y": 1.56, "Co": -0.59, "Zn": -0.28}, "charges_of_unlike_sites_e": {"Y1": 1.66, "Y2": 1.51, "Co1": -0.63, "Co2": -0.58}, "mean_basin_volumes_Å3": {"Y": 14.7, "Co": 15.6, "Zn": 14.3}}, "ground_state": {"method": "r²SCAN", "program": "our DFT code", "energy_above_hull_meV_per_atom": 51, "magnetic_order": "ferromagnetic"}, "run_times": {"this_property": ["Our DFT code, r²SCAN single point with Bader charges (12 atoms, 512 k-points, spin-polarised): 54 s on 16 vCPUs (AMD EPYC)."]}}